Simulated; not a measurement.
{"formula": "La3PtIn", "space_group": "C2/m", "property": "plasma frequency and Fermi velocity", "method": {"name": "r²SCAN", "program": "The DFT code and BoltzTraP2 26.3.1", "known_error": "In our tests on 28 metals, its plasma frequencies missed the measured ones by 13% in the median and were mostly too high, most of all in the magnets Fe and FeSn, at 1.7 and 2.6 times the measured."}, "notes": ["BoltzTraP2 interpolated the bands from 1326 irreducible k-points. The sums over the Fermi surface are at 300 K, without spin–orbit coupling. The plasma frequency is Drude's, unscreened. All electrons are taken to have one mean free path λ, which isn't calculated. Correlations that make electrons heavier are left out."], "values": {"plasma_frequency_eV": 2.28, "rms_fermi_velocity_1e5_m_per_s": 2.74, "resistivity_times_mean_free_path_1e-16_ohm_m2": 28.1, "lowest_plasma_frequency_eV": 1.93, "highest_plasma_frequency_eV": 2.51, "resistivity_times_mean_free_path_along_best_axis_1e-16_ohm_m2": 23.8, "resistivity_times_mean_free_path_along_worst_axis_1e-16_ohm_m2": 36.4}, "structure": {"cell": {"a": 12.726, "b": 5.852, "c": 9.493, "beta": 113.7}, "sites": [["La", "4i", 0.109, 0, 0.2386], ["La", "4i", 0.1599, 0, 0.633], ["La", "4i", 0.3753, 0, 0.1037], ["Pt", "4i", 0.1321, 0, 0.9334], ["In", "4i", 0.3988, 0, 0.546]], "relaxed_in": "r²SCAN", "starting_structure": "a calculated one from the Alexandria database"}, "ground_state": {"method": "r²SCAN", "program": "dft", "energy_above_hull_meV_per_atom": 70, "magnetic_order": "none"}, "notes_on_the_results": {"notes": ["The plasma frequency is 2.51 eV along b, 2.35 at 4° from [10−1] and 1.93 at 22° from [101], with a root mean square of 2.28. On their own k-mesh, these sums have 0.85 states per eV and atom at the Fermi level.", "The resistivity times λ is 23.8 × 10⁻¹⁶ Ω m² along b, 26.8 at 5° from [10−1] and 36.4 at 23° from [101], with a harmonic mean of 28.1."]}, "run_times": {"this_property": ["r²SCAN single point with band energies, 7 runs (10 atoms, 180 k-points): from 30 s (bands at 69 k-points) to 1.8 min (bands at 1,326 k-points) on 16 vCPUs (Intel Xeon), summing to 6.8 min.", "BoltzTraP2, band interpolation and Boltzmann transport, 4 runs (10 atoms, 8 bands): from 3 s (69 irreducible k-points) to 8 s (1,326 irreducible k-points) on 4 vCPUs (AMD EPYC), summing to 17 s.", "Together these used 1.8 vCPU-hours."]}}